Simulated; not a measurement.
{"formula": "ScMo2", "space_group": "Fd-3m", "property": "plasma frequency and Fermi velocity", "method": {"name": "r²SCAN", "program": "The DFT code and BoltzTraP2 26.3.1", "known_error": "In our tests on 28 metals, its plasma frequencies missed the measured ones by 13% in the median and were mostly too high, most of all in the magnets Fe and FeSn, at 1.7 and 2.6 times the measured."}, "notes": ["BoltzTraP2 interpolated the bands from 72 irreducible k-points. The sums over the Fermi surface are at 300 K, without spin–orbit coupling. The plasma frequency is Drude's, unscreened. All electrons are taken to have one mean free path λ, which isn't calculated. Correlations that make electrons heavier are left out."], "values": {"plasma_frequency_eV": 5.62, "rms_fermi_velocity_1e5_m_per_s": 4.69, "resistivity_times_mean_free_path_1e-16_ohm_m2": 7.87}, "structure": {"origin_choice": 2, "cell": {"a": 7.575}, "sites": [["Sc", "8a", 0.125, 0.125, 0.125], ["Mo", "16d", 0.5, 0.5, 0.5]], "relaxed_in": "r²SCAN", "starting_structure": "a calculated one from the Open Quantum Materials Database"}, "ground_state": {"method": "r²SCAN", "program": "dft", "energy_above_hull_meV_per_atom": 22, "magnetic_order": "none"}, "notes_on_the_results": {"notes": ["On their own k-mesh, these sums have 1.00 states per eV and atom at the Fermi level."]}, "run_times": {"this_property": ["r²SCAN single point with band energies, 3 runs (6 atoms, 432 k-points): from 4 s (bands at 35 k-points) to 29 s (bands at 320 k-points) on 4 vCPUs (Intel Xeon), summing to 39 s.", "BoltzTraP2, band interpolation and Boltzmann transport, 2 runs (6 atoms, 8 bands): 10 s (35 irreducible k-points) and 11 s (72 irreducible k-points) on 4 vCPUs (AMD EPYC).", "Together these used 4.0 vCPU-minutes."]}}